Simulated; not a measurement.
{"formula": "Hf2PTe2", "space_group": "R-3m", "property": "electric field gradients and quadrupole couplings", "method": {"name": "r²SCAN+rVV10", "program": "dft", "known_error": "In our tests on 74 crystals, 83 quadrupole couplings of various elements lay typically 10% from the measured ones, and within 25% four times in five, though small ones can be far off."}, "notes": ["The gradients are for atoms at rest. Vzz is the tensor's principal value of largest size. A coupling is the size of eQVzz/h, for the isotope's tabulated quadrupole moment Q (Stone, IAEA, INDC(NDS)-0833, 2021).", "Spin–orbit coupling is left out, which can move the gradients at and beside Hf and Te. In our tests it moved some heavy elements' by next to nothing, and Bi's in Bi₂Se₃ by over half."], "caution": "Some of these results are doubtful; see the notes after them.", "structure": {"cell": {"a": 3.805, "c": 29.564}, "sites": [["Hf", "6c", 0, 0, 0.3814], ["P", "3a", 0, 0, 0], ["Te", "6c", 0, 0, 0.2228]], "relaxed_in": "r²SCAN+rVV10", "starting_structure": "a calculated one, made by putting other elements into a structure from the Materials Project or the Crystallography Open Database and relaxing it with the learned potential PET-OMat"}, "values": {"sites": {"Hf": {"Vzz_1e21_V_per_m2": -7.03, "asymmetry": 0.0, "Vzz_axis": "along c", "isotope": "177Hf", "quadrupole_coupling_size_MHz": 572, "highest_NQR_line_MHz": 123}, "P": {"Vzz_1e21_V_per_m2": -1.04, "asymmetry": 0.0}, "Te": {"Vzz_1e21_V_per_m2": -3.51, "asymmetry": 0.0}}}, "ground_state": {"method": "r²SCAN+rVV10", "program": "dft", "energy_above_hull_meV_per_atom": 0, "magnetic_order": "none"}, "notes_on_the_results": {"notes": ["At P and Te, a coarser mesh of k-points may change the gradient by up to a quarter, or by 0.04 × 10²¹ V/m² where it is small."]}, "run_times": {"this_property": ["r²SCAN+rVV10 single point with electric field gradients, 2 runs (5 atoms): 11 s (2,000 k-points) and 14 s (4,096 k-points) on 16 vCPUs (AMD EPYC)."]}}